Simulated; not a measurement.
{"formula": "Mo4Mn2Zn3C3", "space_group": "C2/c", "property": "electric field gradients and quadrupole couplings", "method": {"name": "r²SCAN", "program": "dft", "known_error": "In our tests on 74 crystals, none a known magnet or with a U, 83 quadrupole couplings lay typically 10% from the measured ones, but small ones can be far off, and in four salts with nearly degenerate d orbitals Fe's Mössbauer splittings were mostly 1.6 to 3 times too large."}, "notes": ["The gradients are for atoms at rest. Vzz is the tensor's principal value of largest size. A coupling is the size of eQVzz/h, for the isotope's tabulated quadrupole moment Q (Stone, IAEA, INDC(NDS)-0833, 2021). A site's number counts its element's sites in the structure's order.", "The gradients are those of the magnetic state, whose order, uneven filling of the orbitals or slight distortion can give a site a gradient or an asymmetry that the structure's symmetry forbids. Where it makes a site's atoms differ, the largest is given. An NQR line leaves out the hyperfine field of that order, which would split it.", "The remaining notes are on the crystal's structure and ground state.", "r²SCAN can give a metal moments that are too large, or that the real one lacks, and can choose the wrong order."], "caution": "Some of these results are doubtful; see the notes after them.", "values": {"sites": {"Mo1": {"Vzz_1e21_V_per_m2": -1.96, "asymmetry": 0.94, "isotope": "95Mo", "quadrupole_coupling_size_MHz": 1.04, "highest_NQR_line_MHz": 0.279}, "Mo2": {"Vzz_1e21_V_per_m2": -2.06, "asymmetry": 0.88, "isotope": "95Mo", "quadrupole_coupling_size_MHz": 1.1, "highest_NQR_line_MHz": 0.296}, "Mn": {"Vzz_1e21_V_per_m2": 0.69, "asymmetry": 0.9, "Vzz_axis": "at 53° to its shortest bond (to C)", "isotope": "55Mn", "quadrupole_coupling_size_MHz": 5.54, "highest_NQR_line_MHz": 1.49}, "Zn1": {"Vzz_1e21_V_per_m2": -6.18, "asymmetry": 0.06, "isotope": "67Zn", "quadrupole_coupling_size_MHz": 18.2, "highest_NQR_line_MHz": 5.46}, "Zn2": {"Vzz_1e21_V_per_m2": -6.1, "asymmetry": 0.03, "isotope": "67Zn", "quadrupole_coupling_size_MHz": 18.0, "highest_NQR_line_MHz": 5.39}, "C1": {"Vzz_1e21_V_per_m2": 1.07, "asymmetry": 0.16}, "C2": {"Vzz_1e21_V_per_m2": -0.68, "asymmetry": 0.07}}}, "structure": {"cell": {"a": 8.935, "b": 5.158, "c": 13.564, "beta": 102.91}, "sites": [["Mo", "8f", 0.1123, 0.0841, 0.0875], ["Mo", "8f", 0.2209, 0.0844, 0.4125], ["Mn", "8f", 0.0555, 0.4151, 0.9126], ["Zn", "4e", 0, 0.9044, 0.25], ["Zn", "8f", 0.1595, 0.4237, 0.2496], ["C", "4c", 0.25, 0.25, 0], ["C", "8f", 0.0815, 0.2552, 0.5001]], "relaxed_in": "r²SCAN", "starting_structure": "a calculated one from the Open Quantum Materials Database"}, "ground_state": {"method": "r²SCAN", "program": "dft", "energy_above_hull_meV_per_atom": 98, "magnetic_order": "ferromagnetic"}, "notes_on_the_results": {"notes": ["By Löwdin's projections, Mn's d orbitals hold 5.72 electrons, and dxy + dx²−y² − (dxz + dyz)/2 − dz² is −0.05, with z along the axis of Vzz. These counts move charge from anions to cations, so they compare only between sites with like neighbours, and to about 0.03 electron. A positive imbalance makes Vzz more positive, but uneven p orbitals, which aren't counted, often outweigh it.", "At Mo1, Mo2, Zn1, Zn2, C1 and C2, a coarser mesh of k-points may change the gradient by up to a quarter, or by 0.04 × 10²¹ V/m² where it is small.", "Where the asymmetry is near 1, Vzz's sign and axis say little."]}, "run_times": {"this_property": ["r²SCAN single point with electric field gradients, 2 runs (24 atoms, spin-polarised): 2.6 min (300 k-points) and 6.1 min (676 k-points) on 16 vCPUs (Intel Xeon).", "r²SCAN single point (24 atoms, 300 k-points, spin-polarised): 3.1 min on 16 vCPUs (Intel Xeon).", "Together these used 3.2 vCPU-hours."]}}